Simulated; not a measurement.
{"formula": "Rb3Os2Br9", "space_group": "P6_3/mmc", "property": "band gap under pressure", "method": {"name": "r²SCAN+rVV10, from cells of slightly less and more volume with the shape and atoms relaxed, at 0 K", "program": "dft", "known_error": "In our tests of r²SCAN on nine mostly stiff crystals without moments, the gap's dE/d ln V was on average 1.0 eV from the measured one and its dE/dP 7 meV per GPa, though a soft crystal's error per GPa can be many times that."}, "notes": ["The slopes leave out spin–orbit coupling, which can change them."], "caution": "Some of these results are doubtful; see the notes after them.", "values": {"gap_slope_with_pressure_meV_per_GPa": -59.6, "gap_slope_with_log_volume_eV": 1.1, "least_direct_gap_slope_with_log_volume_eV": 0.63, "hydrostatic_bulk_modulus_GPa": 18.5}, "structure": {"cell": {"a": 7.366, "c": 17.78}, "sites": [["Rb", "2b", 0, 0, 0.25], ["Rb", "4f", "1/3", "2/3", 0.0692], ["Os", "4f", "1/3", "2/3", 0.6747], ["Br", "6h", 0.498, -0.004, 0.25], ["Br", "12k", 0.1741, 0.3482, 0.5926]], "relaxed_in": "r²SCAN+rVV10", "starting_structure": "a calculated one from the Materials Project"}, "ground_state": {"method": "r²SCAN+rVV10", "program": "dft", "energy_above_hull_meV_per_atom": 60, "band_gap_eV": 0.61, "band_gap_with_spin_orbit_eV": 0.57, "magnetic_order": "none"}, "notes_on_the_results": {"notes": ["With 2% less and more volume (steps of 0.02 in ln V), and the shape and atoms relaxed, the pressure changes by +0.40 and −0.34 GPa, which is a bulk modulus of 18.5 GPa. Each 1% of volume changes a by 0.32% and c by 0.37%.", "The r²SCAN+rVV10 gap changes by −22 meV when squeezed and by +22 meV when stretched, so dE/d ln V is 1.10 eV and dE/dP is −59.6 meV per GPa.", "The least direct gap changes by −13 meV when squeezed and by +13 meV when stretched, so its dE/d ln V is 0.63 eV and its dE/dP is −34.2 meV per GPa.", "A slope of under 1 eV in the volume is within the method's error, so even its sign is unsure.", "The remaining notes are on the crystal's structure and ground state.", "At its size, the gap in r²SCAN+rVV10 is typically 20 to 40% too narrow, by our tests, and can be under half the real one."]}, "run_times": {"this_property": ["r²SCAN+rVV10 relaxation in a fixed cell, 5 runs (28 atoms, 75 k-points): from 15 s (4 steps) to 27 s (2 steps) on 16 vCPUs, summing to 1.8 min.", "r²SCAN+rVV10 single point with band energies, 3 runs (28 atoms, 50 k-points, bands at 13 k-points): 8 to 16 s each on 16 vCPUs, summing to 39 s.", "Together these used 39 vCPU-minutes."]}}